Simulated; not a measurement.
{"formula": "Ca3VN3", "space_group": "Cmcm", "property": "self-trapping of a carrier as a small polaron", "of": {"carrier": "electron"}, "method": {"name": "r²SCAN supercell at one k-point, searched from several distortions in PBEsol, with the carrier's self-interaction avoided by taking its energy from an orbital of the distorted, neutral cell and its forces from a run with a twentieth of it, and corrected for the cell's size", "program": "VASP 6.6.1, with our DFT code for the permittivities, and pydefect 0.10.1 for the correction", "known_error": "In 34 cases in oxides and halides, of which only three were free holes, it agreed with measurement on whether a carrier traps itself."}, "notes": ["A starting distortion around a single atom was calculated for V and Ca, and for no other element."], "values": {"trapping_energy_eV": 0.0}, "structure": {"cell": {"a": 8.49, "b": 10.329, "c": 5.053}, "sites": [["Ca", "4c", 0, 0.1083, 0.25], ["Ca", "8g", 0.2138, 0.3848, 0.25], ["V", "4c", 0, 0.6973, 0.25], ["N", "4c", 0, 0.8728, 0.25], ["N", "8g", 0.1928, 0.6241, 0.25]], "relaxed_in": "r²SCAN", "starting_structure": "a measured one from the Crystallography Open Database"}, "ground_state": {"method": "r²SCAN", "program": "our DFT code", "energy_above_hull_meV_per_atom": 0, "magnetic_order": "none"}, "notes_on_the_results": {"notes": ["The supercell has 56 atoms, and its images lie 9.9 Å apart. In that cell, at one mean-value k-point, away from Γ, VASP relaxed three starting distortions with PBEsol, and then with r²SCAN the lowest that stayed localised and the likeliest that didn't. In r²SCAN, at that k-point, the undistorted cell's lowest empty orbital is 55% on V and 41% on Ca, counting only what lies within spheres about the atoms, which would miss much of it if it is s-like. The electron's level is the energy of the lowest empty orbital of the distorted, neutral cell.", "A localised electron is only metastable, and costs 0.17 eV more than a free one at the conduction-band bottom. So the trapping energy is given as 0. Its level lies 0.10 eV below that edge, and the distortion costs 0.27 eV.", "46% of its orbital is on one V, with 14% in all on two more V, up to 4.8 Å away. The first V's 3 bonds to N, of 1.81 Å, lengthen by between 0.02 and 0.07 Å.", "These energies already include pydefect's correction for the cell's small size, mostly for the ions' polarisation beyond it. It lowers the electron's energy by 0.15 eV and deepens its level by 0.30 eV, but those parts depend on the supercell, and only the totals belong to the crystal. The correction uses a high-frequency permittivity of 5.6 to 10.6 by axis, and a static permittivity of 14 to 20 by axis.", "The remaining notes are on the crystal's structure and ground state.", "At its size, the gap in r²SCAN is typically 20 to 40% too narrow, by our tests, and can be under half the real one."]}, "run_times": {"this_property": ["Our DFT code, r²SCAN single point (14 atoms, 48 k-points): 7 s on 4 vCPUs (AMD EPYC).", "Our DFT code, r²SCAN DFPT Γ-point phonons, permittivity and Born charges with their ground state (14 atoms, 90 k-points, 432-point k-mesh for the density and further k-points of its own for the field's response): 1.8 min on 16 vCPUs (AMD EPYC).", "pydefect, finite-size charge corrections, 4 runs: 4 to 5 s each on 4 vCPUs (AMD EPYC), summing to 17 s."]}}